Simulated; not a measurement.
{"formula": "NaSr2PuTe4", "space_group": "P2/m", "property": "Bader charges", "method": {"name": "r²SCAN+rVV10, with Bader's analysis of the density", "program": "our DFT code", "known_error": "In our tests on over 100 crystals, our DFT code's and VASP's mean charges of an element differed by 0.01 e in the median, and by about 0.3 e at most, in perchlorates, where our DFT code's match a calculation with all the electrons."}, "notes": ["A Bader charge is not an oxidation state: in a salt it's usually smaller, and in an alloy it also counts how the atoms share the space.", "Our own script averages the atoms' charges, and gives any maximum of the density on a bond between two like atoms of a non-metal or metalloid to those atoms.", "The values leave out spin–orbit coupling.", "The remaining notes are on the crystal's structure and ground state.", "A partly filled 5f shell has several states in r²SCAN, and a calculation can end in one that is up to 0.1 eV per atom above the lowest, with another gap and another ranking of the magnetic orders.", "With moments on an open 5f shell, the gap in r²SCAN+rVV10 was typically one to two thirds of HSE06's in our tests, both without spin–orbit coupling, which may narrow them.", "r²SCAN+rVV10 can choose the wrong magnetic order, or give one to a crystal that really has none."], "caution": "The crystal's structure or ground state is in some doubt; see the notes after the results.", "values": {"mean_charges_e": {"Na": 0.85, "Sr": 1.47, "Pu": 1.64, "Te": -1.36}, "mean_basin_volumes_Å3": {"Na": 10.1, "Sr": 20.4, "Pu": 23.8, "Te": 50.4}}, "structure": {"cell": {"a": 7.915, "b": 4.641, "c": 7.957, "beta": 109.08}, "sites": [["Na", "1a", 0, 0, 0], ["Sr", "1e", 0.5, 0.5, 0], ["Sr", "1g", 0.5, 0, 0.5], ["Pu", "1f", 0, 0.5, 0.5], ["Te", "2m", 0.2342, 0, 0.7413], ["Te", "2n", 0.2389, 0.5, 0.2536]], "relaxed_in": "r²SCAN+rVV10", "starting_structure": "a calculated one from the Alexandria database"}, "ground_state": {"method": "r²SCAN+rVV10", "program": "our DFT code", "energy_above_hull_meV_per_atom": 34, "magnetic_order": "antiferromagnetic"}, "notes_on_the_results": {"notes": ["The remaining notes are on the crystal's structure and ground state.", "The ground state's moments on plutonium are the spins alone, without the orbital moments that spin–orbit coupling brings. The real moments on plutonium, and their order, may be quite different, or they may vanish."]}, "run_times": {"this_property": ["Our DFT code, r²SCAN+rVV10 single point with Bader charges (16 atoms, 64 k-points, spin-polarised): 34 s on 16 vCPUs (AMD EPYC)."]}}